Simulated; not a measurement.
{"formula": "ScZr3Pd4", "space_group": "I4/mmm", "property": "relaxed structure and formation energy", "method": {"name": "r²SCAN", "program": "dft", "known_error": "On alloys and other crystals with few anions or none in our tests, it missed measured formation enthalpies by 0.05 eV per atom and volumes by 1.5% on average. Its competing phases and elements may have used any of our builds. Put on one zero, their energies agreed within 0.13 meV per atom in nine of ten, but about one magnetic run in fifty ended in another state."}, "notes": ["A learned potential took the relaxation's first steps, and DFT finished it. No distortion of lower symmetry was looked for, except any that an order of spins or orbitals brings, so the crystal may be unstable against one.", "The hull is built from a list of measured and predicted phases of these elements, in the same method. Most of those were relaxed by a learned potential and then loosely by DFT, which in a few left the potential's cell as it was.", "In our tests the cohesive energies of 22 transition metals missed by 0.4 eV per atom on average, and a compound carries its elements' errors in proportion.", "The states at the Fermi level are averaged over about 0.1 eV.", "A label such as Zr1 counts that element's sites, in the structure's order.", "The formation energy is relative to hcp Sc (ferromagnetic in r²SCAN, unlike the real metal; the moments lower that metal by about 40 meV per Sc atom), ω-Zr (lower in r²SCAN than its usual form) and fcc Pd (ferromagnetic in r²SCAN, unlike the real metal; the moments lower that metal by about 10 meV per Pd atom).", "Our list of phases has no other structure of this formula, so none was compared."], "caution": "Some of these results are doubtful; see the notes after them.", "structure": {"cell": {"a": 4.587, "c": 14.015}, "sites": [["Sc", "2a", 0, 0, 0], ["Zr", "2b", 0, 0, 0.5], ["Zr", "4e", 0, 0, 0.2474], ["Pd", "8g", 0, 0.5, 0.1156]], "relaxed_in": "r²SCAN", "before_relaxation": {"source": "a calculated one from the Alexandria database", "space_group": "I4/mmm", "cell": {"a": 4.664, "c": 13.753}, "sites": [["Sc", "2a", 0, 0, 0], ["Zr", "2b", 0, 0, 0.5], ["Zr", "4e", 0, 0, 0.2476], ["Pd", "8g", 0, 0.5, 0.12]]}}, "values": {"formation_energy_eV_per_atom": -0.659, "energy_above_hull_meV_per_atom": 77, "cohesive_energy_eV_per_atom": 5.35, "band_gap_eV": 0.0, "states_at_fermi_level_per_eV_per_atom": 0.82, "unenhanced_sommerfeld_coefficient_mJ_per_K2_per_mol_of_atoms": 1.92, "density_g_per_cm3": 8.38, "volume_Å3_per_atom": 18.43, "magnetic_order": "antiferromagnetic", "kind_of_order_is_decided_in_this_method": false, "net_moment_μB_per_formula_unit": 0.0, "dimensions_of_bonding": 3, "is_polar": false, "nearest_neighbours_Å": {"Sc–Pd": 2.81, "Zr–Pd": 2.81}, "neighbours": {"Sc": "8 Pd at 2.81 Å and 6 Zr (4 at 3.24 and 2 at 3.47 Å)", "Zr1": "8 Pd at 2.81 Å, 4 Sc at 3.24 Å and 2 Zr at 3.54 Å", "Zr2": "8 Pd (4 at 2.94 and 4 at 2.99 Å), 5 Zr (4 at 3.24 and 1 at 3.54 Å) and 1 Sc at 3.47 Å", "Pd": "2 Sc at 2.81 Å, 6 Zr (2 at 2.81, 2 at 2.94 and 2 at 2.99 Å) and 5 Pd at 3.24 Å"}, "lowest_mixture_of_other_formulas": [{"formula": "ZrPd", "space_group": "Cmcm", "share_of_atoms": 0.75, "formation_energy_eV_per_atom": -0.68, "structure_is_from": "the Materials Project"}, {"formula": "ScPd", "space_group": "Pm-3m", "share_of_atoms": 0.25, "formation_energy_eV_per_atom": -0.908, "structure_is_from": "the Materials Project"}], "energy_above_that_mixture_meV_per_atom": 77}, "notes_on_the_results": {"notes": ["The magnetic order is undecided, since the lowest states are too close to rank with confidence. DFT often gives a metal weak moments that the real one lacks, so this one's may not be real."]}, "run_times": {"relaxation_and_ground_state": ["The learned potential PET-MAD, first guess at the structure, which DFT may not use (8 atoms): 9 s on 4 vCPUs (AMD EPYC).", "r²SCAN single point, 7 runs: from 5 s (8 atoms, 243 k-points, light settings) to 28 s (8 atoms, 784 k-points, spin-polarised) on 4 vCPUs, summing to 1.8 min.", "r²SCAN single point, 7 runs (spin-polarised): from 11 s (8 atoms, 800 k-points) to 32 s (32 atoms, 64 k-points, light settings) on 16 vCPUs (AMD EPYC), summing to 2.4 min.", "r²SCAN relaxation, 4 runs (spin-polarised): from 11 s (8 atoms, 243 k-points, 6 steps) to 62 s (16 atoms, 392 k-points, 5 steps) on 16 vCPUs (AMD EPYC), summing to 2.0 min.", "r²SCAN single point, 2 runs (spin-polarised, light settings): 44 s (16 atoms, 128 k-points) and 48 s (8 atoms, 243 k-points) on 4 vCPUs (AMD EPYC).", "r²SCAN single point with band energies (16 atoms, 392 k-points, bands at 102 k-points, spin-polarised): 1.9 min on 16 vCPUs (Intel Xeon).", "Together these used 1.9 vCPU-hours."]}}